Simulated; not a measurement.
{"formula": "ScGeSbO6", "space_group": "P4_2nm", "property": "point defect", "of": {"defect": "As on Ge's site"}, "method": {"name": "DD-RSH-CAM supercell at one k-point, with the atoms held where r²SCAN left them after a search in PBEsol, and corrected for its size", "program": "Our DFT code for the hybrid's energies, with VASP 6.6.1 for the search and the defect's orbitals, our DFT code for the band gap and the permittivities, and pydefect 0.10.1 for the correction", "known_error": "Seventeen donors' levels were 0.19 eV from measured ones on average, but the six deeper than 0.1 eV were 0.4 off and the worst 1.7. Those checks against measurement, and any on this hybrid's levels in the notes, took its energies from VASP, and weren't repeated with our DFT code's, which are used here."}, "notes": ["Charges from +1 to −1 were calculated, in a supercell of 90 atoms whose images lie 10.3 Å apart. There, at one mean-value k-point, away from Γ, VASP relaxed eleven defect structures with PBEsol, and then, with r²SCAN, the best at each charge that the defect held. A relaxation stops, often at its first step in the second functional, once it is predicted to gain under 4 meV more in the first or 8 meV in the second, and that gain is counted. One that runs out of steps may have up to 50 meV left. The size correction (after Kumagai and Oba) uses a static permittivity of 12.4 to 14.9 by axis.", "Only the nearest neighbours are listed, so longer bonds may be left out.", "In our tests on nine oxides of Zn, Cd or main-group metals, DD-RSH-CAM's gap was always wider than the measured one, by 0.7 eV on average. So this gap may be too wide, and levels may lie nearer one edge or both than is given.", "The remaining notes are on the crystal's structure and ground state.", "The gap in r²SCAN is typically 20 to 30% too narrow, by our tests."], "caution": "Some of these results are doubtful; see the notes after them.", "structure": {"cell": {"a": 4.631, "c": 9.16}, "sites": [["Sc", "2a", 0, 0, 0], ["Ge", "2a", 0, 0, 0.332], ["Sb", "2a", 0, 0, 0.6668], ["O", "4c", 0.184, 0.184, 0.4934], ["O", "4c", 0.1955, 0.1955, 0.1784], ["O", "4c", 0.2069, 0.2069, 0.8257]], "relaxed_in": "r²SCAN", "starting_structure": "a calculated one from the Alexandria database"}, "values": {"host_band_gap_eV": 5.11, "stable_charges": [1, -1], "transition_levels": [{"charges": "+1/-1", "above_valence_band_eV": 4.18, "below_conduction_band_eV": 0.93}]}, "ground_state": {"method": "r²SCAN", "program": "our DFT code", "energy_above_hull_meV_per_atom": 48, "magnetic_order": "none"}, "notes_on_the_results": {"notes": ["VASP then ran DD-RSH-CAM on four of the defect's structures and on the perfect cell, with the atoms held. Those are the states that were stable in r²SCAN or might become so, and the hybrid hasn't tested any other charge. The valence-band top is the perfect cell's highest level, moved by r²SCAN's step from its k-point to the true top, and the gap of 5.1 eV is DD-RSH-CAM's by our DFT code. These values leave out spin–orbit coupling, which hardly changes the ground state's gap. DD-RSH-CAM's share of exact exchange falls from 100% at short range to 24% at long range, which is the inverse of the crystal's electronic permittivity, and is half way between at 0.3 Å. Our DFT code then ran each of VASP's DD-RSH-CAM supercells again, with its own PAW files, starting from VASP's spins, and sought no other spin. The hybrid's energies and forces, the potentials for its size corrections and the perfect cell's levels are all our DFT code's. VASP's runs give only the shapes and heights of the defect's orbitals, which decide whether a state counts, and the atoms' shares of the spin.", "As the Fermi level rises through the gap, the defect's charge goes from +1 to −1. (+1/−1) lies 4.18 eV above the valence-band top and 0.93 eV below the conduction-band bottom. It takes more than one electron at once (negative U), and there the charge 0 lies 0.37 eV higher.", "Counting from the valence-band top, the study from r²SCAN's energies, in HSE06's gap of 3.8 eV, has (+1/0) at 2.94 eV; (0/−1) unsettled at 3.30 eV. That puts (+1/0) 0.85 eV below HSE06's conduction-band bottom. That study's energy at a charge of 0 isn't plain r²SCAN's, whose self-interaction tends to spread a carrier. The trapped electron's energy is taken from its orbital, as calculated in the same structure without that carrier. Not all of that study's levels are settled.", "At a charge of +1, it has 6 O at 1.86 Å, where Ge had 6 O at 1.91 Å. At a charge of −1, it has 6 O at 2.05 to 2.13 Å, where Ge had 6 O at 1.91 Å.", "With self-interaction taken out, the study in r²SCAN traps an electron 0.85 eV from the conduction-band bottom, at a charge of 0. Methods can differ by half an eV or more on such a carrier, even on one structure.", "The remaining notes are on the crystal's structure and ground state.", "The crystal lies 48 meV per atom above another structure of this formula, one from our own calculations in space group P321."]}, "run_times": {"this_property": ["Our DFT code, r²SCAN DFPT permittivity and Born charges with their ground state (18 atoms, 64 k-points, further k-points of its own for the field's response): 14 s on 16 vCPUs (AMD EPYC).", "Our DFT code, RPA@r²SCAN dielectric matrix at one q-point with its ground state (18 atoms, 4 k-points, 820 empty bands, 150 eV screening cutoff): 9 s on 16 vCPUs (AMD EPYC).", "Our DFT code, DD-RSH-CAM single point (18 atoms, 75 k-points): 25 s on 16 vCPUs (AMD EPYC).", "Our DFT code, r²SCAN single point (18 atoms, 75 k-points): 6 s on 4 vCPUs (AMD EPYC).", "Our DFT code, HSE06 single point (18 atoms, 75 k-points): 30 s on 16 vCPUs (AMD EPYC).", "Our DFT code, r²SCAN single point with band energies (18 atoms, 128 k-points, bands at 4 k-points): 9 s on 4 vCPUs (AMD EPYC).", "Our DFT code, r²SCAN DFPT Γ-point phonons, permittivity and Born charges with their ground state (18 atoms, 64 k-points, further k-points of its own for the field's response): 41 s on 16 vCPUs (AMD EPYC).", "pydefect, finite-size charge corrections, 20 runs: 2 to 5 s each on 4 vCPUs, summing to 46 s.", "Our DFT code, DD-RSH-CAM single point of a supercell, 5 runs (90 atoms, 1 k-point): from 3.5 min to 23 min (spin-polarised) on 4 vCPUs (Intel Xeon), summing to 64 min.", "Its runs, timed or not, include those on the perfect crystal, and the semilocal search for the defect's structures."]}}